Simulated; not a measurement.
{"material": "amorphous Be₂Y₂O₅ on 4H-SiC", "family": "amorphous insulators on GaN and silicon carbide", "design": {"channel": "4H-SiC", "host": "Y", "guest": "Be", "share": 0.5, "nitrogen": 0}, "what": "one periodic stack of amorphous Be₂Y₂O₅ and 4H-SiC(0001), with two interfaces", "formula": "Be24Y24C120H24O72Si120", "method": "Quenched from the melt with the learned potential PET-MAD, and partly relaxed in r²SCAN with the channel's inner planes held. The barriers use this stack's line-up, HSE06 edges for the channel, and dielectric-dependent PBE0 edges for the vibrating glass. The channel is two mirrored halves, whose backs are capped with hydrogen and face each other across a gap.", "check_against_measurements": {"summary": "Barriers for holes were compared with 18 photoemission values from three groups, mostly of simple oxides on GaN. A change of insulator within one group's values was 0.63 eV off, against 1.03 eV for predicting no change, but among the metal oxides alone it was hardly better than predicting no change. Barriers for electrons failed the same check (1.6 eV off, no better than no change), and oxynitrides, the interface's own dipole and the other properties are unchecked.", "properties": {"barrier for holes": {"bar": "missed, with an error in a change of 0.63 eV, where 0.5 was allowed and predicting no change gives 1.03", "least_change_taken_as_resolved": "0.65 eV"}}, "failed": {"barrier for electrons": "an error in a change of 1.63 eV, against a bar of 0.50 and 1.60 for predicting no change"}}, "known_limit": "Against 12 measured cases on GaN and SiC, ten of this method's conduction edges were within about 0.8 eV, as often high as low. MgO's was about 3 eV too low, and that of an oxide of Al and Ti 1.5 eV too high. So a change in the barrier for electrons between insulators was no better than predicting none.", "caveats": ["By our own rule, a cell is partly crystallised if its cations' strongest Bragg peak is over half a perfect crystal's. Glassy ones have 0.15 to 0.4 of it, and some lie between.", "The hybrid's gaps of these glasses can miss those of real films by about 2 eV either way. Silica's is 9.9 eV against a measured 8.9 (Afanas'ev and Stesmans, 2000), and MgO's barriers on GaN are 2.3 eV for holes and 0.1 for electrons, against a measured 1.2 and 2.8 (Supardan and colleagues, 2019)."], "quench_ps": 13.8, "partly_crystallised": false, "strongest_bragg_peak_of_the_cations": 0.138, "barriers_ev": {"electrons": 1.113, "holes": 2.329}, "r2scan_gap_at_one_k_point_ev": 2.232, "largest_force_left_ev_angstrom": 0.057, "structure_from_learned_potential": {"lattice_angstrom": [[9.228, 5.328, 0.0], [-9.228, 5.328, 0.0], [0.0, 0.0, 45.186]], "sites_fractional": [["Si", 0.0, 0.5066, 0.6076], ["Si", 0.1701, 0.8336, 0.6032], ["Si", 0.0048, 0.0016, 0.6086], ["Si", 0.1681, 0.3361, 0.6054], ["Si", 0.3305, 0.662, 0.6079], ["Si", 0.3362, 0.1658, 0.6059], ["Si", 0.4977, 0.4998, 0.6072], ["Si", 0.6684, 0.8374, 0.6088], ["Si", 0.4978, 0.9993, 0.6066], ["Si", 0.6618, 0.3306, 0.6045], ["Si", 0.8368, 0.6726, 0.6062], ["Si", 0.8334, 0.1733, 0.608], ["C", 0.167, 0.6646, 0.5918], ["C", 0.3347, 0.0013, 0.5912], ["C", 0.1679, 0.1671, 0.5935], ["C", 0.3341, 0.5006, 0.5919], ["C", 0.4989, 0.8319, 0.5944], ["C", 0.498, 0.3345, 0.5919], ["C", 0.6674, 0.6692, 0.5939], ["C", 0.8369, 0.0045, 0.5948], ["C", 0.6659, 0.1654, 0.5921], ["C", 0.8316, 0.5016, 0.5932], ["C", 0.0017, 0.8366, 0.5921], ["C", 0.0001, 0.3382, 0.5937], ["Si", 0.1668, 0.6654, 0.5505], ["Si", 0.3339, 0.0005, 0.5501], ["Si", 0.1666, 0.1662, 0.5511], ["Si", 0.3337, 0.5004, 0.5507], ["Si", 0.4997, 0.8328, 0.5517], ["Si", 0.4992, 0.3336, 0.5505], ["Si", 0.6666, 0.6672, 0.5514], ["Si", 0.834, 0.0008, 0.5518], ["Si", 0.6666, 0.1659, 0.5507], ["Si", 0.8332, 0.5005, 0.5509], ["Si", 0.9998, 0.8343, 0.5505], ["Si", 0.9998, 0.3346, 0.5512], ["C", 0.1667, 0.5, 0.5369], ["C", 0.3333, 0.8333, 0.5369], ["C", 0.1667, 1.0, 0.5369], ["C", 0.3333, 0.3333, 0.5369], ["C", 0.5, 0.6667, 0.5369], ["C", 0.5, 0.1667, 0.5369], ["C", 0.6667, 0.5, 0.5369], ["C", 0.8333, 0.8333, 0.5369], ["C", 0.6667, 1.0, 0.5369], ["C", 0.8333, 0.3333, 0.5369], ["C", 0.0, 0.6667, 0.5369], ["C", 0.0, 0.1667, 0.5369], ["Si", 0.1667, 0.5, 0.495], ["Si", 0.3333, 0.8333, 0.495], ["Si", 0.1667, 1.0, 0.495], ["Si", 0.3333, 0.3333, 0.495], ["Si", 0.5, 0.6667, 0.495], ["Si", 0.5, 0.1667, 0.495], ["Si", 0.6667, 0.5, 0.495], ["Si", 0.8333, 0.8333, 0.495], ["Si", 0.6667, 1.0, 0.495], ["Si", 0.8333, 0.3333, 0.495], ["Si", 0.0, 0.6667, 0.495], ["Si", 0.0, 0.1667, 0.495], ["C", 0.1667, 0.6667, 0.4811], ["C", 0.3333, 0.0, 0.4811], ["C", 0.1667, 0.1667, 0.4811], ["C", 0.3333, 0.5, 0.4811], ["C", 0.5, 0.8333, 0.4811], ["C", 0.5, 0.3333, 0.4811], ["C", 0.6667, 0.6667, 0.4811], ["C", 0.8333, 0.0, 0.4811], ["C", 0.6667, 0.1667, 0.4811], ["C", 0.8333, 0.5, 0.4811], ["C", 0.0, 0.8333, 0.4811], ["C", 0.0, 0.3333, 0.4811], ["Si", 0.1667, 0.6667, 0.4393], ["Si", 0.3333, 0.0, 0.4393], ["Si", 0.1667, 0.1667, 0.4393], ["Si", 0.3333, 0.5, 0.4393], ["Si", 0.5, 0.8333, 0.4393], ["Si", 0.5, 0.3333, 0.4393], ["Si", 0.6667, 0.6667, 0.4393], ["Si", 0.8333, 0.0, 0.4393], ["Si", 0.6667, 0.1667, 0.4393], ["Si", 0.8333, 0.5, 0.4393], ["Si", 0.0, 0.8333, 0.4393], ["Si", 0.0, 0.3333, 0.4393], ["C", 1.0, 0.5, 0.4255], ["C", 0.1667, 0.8333, 0.4255], ["C", 0.0, 0.0, 0.4255], ["C", 0.1667, 0.3333, 0.4255], ["C", 0.3333, 0.6667, 0.4255], ["C", 0.3333, 0.1667, 0.4255], ["C", 0.5, 0.5, 0.4255], ["C", 0.6667, 0.8333, 0.4255], ["C", 0.5, 1.0, 0.4255], ["C", 0.6667, 0.3333, 0.4255], ["C", 0.8333, 0.6667, 0.4255], ["C", 0.8333, 0.1667, 0.4255], ["Si", 1.0, 0.5, 0.3836], ["Si", 0.1667, 0.8333, 0.3836], ["Si", 0.0, 0.0, 0.3836], ["Si", 0.1667, 0.3333, 0.3836], ["Si", 0.3333, 0.6667, 0.3836], ["Si", 0.3333, 0.1667, 0.3836], ["Si", 0.5, 0.5, 0.3836], ["Si", 0.6667, 0.8333, 0.3836], ["Si", 0.5, 1.0, 0.3836], ["Si", 0.6667, 0.3333, 0.3836], ["Si", 0.8333, 0.6667, 0.3836], ["Si", 0.8333, 0.1667, 0.3836], ["C", 0.1667, 0.6667, 0.3696], ["C", 0.3333, 0.0, 0.3696], ["C", 0.1667, 0.1667, 0.3696], ["C", 0.3333, 0.5, 0.3696], ["C", 0.5, 0.8333, 0.3696], ["C", 0.5, 0.3333, 0.3696], ["C", 0.6667, 0.6667, 0.3696], ["C", 0.8333, 0.0, 0.3696], ["C", 0.6667, 0.1667, 0.3696], ["C", 0.8333, 0.5, 0.3696], ["C", 0.0, 0.8333, 0.3696], ["C", 0.0, 0.3333, 0.3696], ["H", 0.1667, 0.6667, 0.3459], ["H", 0.3333, 0.0, 0.3459], ["H", 0.1667, 0.1667, 0.3459], ["H", 0.3333, 0.5, 0.3459], ["H", 0.5, 0.8333, 0.3459], ["H", 0.5, 0.3333, 0.3459], ["H", 0.6667, 0.6667, 0.3459], ["H", 0.8333, 0.0, 0.3459], ["H", 0.6667, 0.1667, 0.3459], ["H", 0.8333, 0.5, 0.3459], ["H", 0.0, 0.8333, 0.3459], ["H", 0.0, 0.3333, 0.3459], ["Si", 0.9995, 0.5059, 0.9979], ["Si", 0.1689, 0.8388, 0.9994], ["Si", 0.0025, 0.0036, 0.9984], ["Si", 0.1687, 0.3381, 0.9974], ["Si", 0.333, 0.67, 0.0011], ["Si", 0.3375, 0.1748, 0.9981], ["Si", 0.5045, 0.5069, 0.9984], ["Si", 0.6686, 0.8384, 0.0024], ["Si", 0.5009, 0.0056, 0.0083], ["Si", 0.6698, 0.3423, 0.9977], ["Si", 0.8356, 0.6762, 0.9999], ["Si", 0.8356, 0.1675, 0.9975], ["C", 0.167, 0.67, 0.0133], ["C", 0.3344, 0.006, 0.0141], ["C", 0.1684, 0.1717, 0.0125], ["C", 0.3344, 0.5034, 0.013], ["C", 0.4995, 0.8366, 0.0151], ["C", 0.503, 0.3391, 0.0129], ["C", 0.6672, 0.6715, 0.0145], ["C", 0.8362, 0.004, 0.0137], ["C", 0.6702, 0.1721, 0.0125], ["C", 0.8354, 0.5062, 0.0133], ["C", 0.0042, 0.8398, 0.0138], ["C", 0.0006, 0.3371, 0.0118], ["Si", 0.1655, 0.6662, 0.0554], ["Si", 0.3326, 0.0012, 0.0564], ["Si", 0.1669, 0.168, 0.0548], ["Si", 0.3329, 0.4995, 0.0552], ["Si", 0.4996, 0.833, 0.0571], ["Si", 0.5006, 0.335, 0.0549], ["Si", 0.6669, 0.6668, 0.0558], ["Si", 0.835, 0.0011, 0.0555], ["Si", 0.6684, 0.1688, 0.0559], ["Si", 0.8337, 0.5013, 0.0551], ["Si", 0.0006, 0.8344, 0.0554], ["Si", 0.0005, 0.334, 0.0545], ["C", 0.1667, 0.5, 0.0695], ["C", 0.3333, 0.8333, 0.0695], ["C", 0.1667, 1.0, 0.0695], ["C", 0.3333, 0.3333, 0.0695], ["C", 0.5, 0.6667, 0.0695], ["C", 0.5, 0.1667, 0.0695], ["C", 0.6667, 0.5, 0.0695], ["C", 0.8333, 0.8333, 0.0695], ["C", 0.6667, 1.0, 0.0695], ["C", 0.8333, 0.3333, 0.0695], ["C", 0.0, 0.6667, 0.0695], ["C", 0.0, 0.1667, 0.0695], ["Si", 0.1667, 0.5, 0.1114], ["Si", 0.3333, 0.8333, 0.1114], ["Si", 0.1667, 1.0, 0.1114], ["Si", 0.3333, 0.3333, 0.1114], ["Si", 0.5, 0.6667, 0.1114], ["Si", 0.5, 0.1667, 0.1114], ["Si", 0.6667, 0.5, 0.1114], ["Si", 0.8333, 0.8333, 0.1114], ["Si", 0.6667, 1.0, 0.1114], ["Si", 0.8333, 0.3333, 0.1114], ["Si", 0.0, 0.6667, 0.1114], ["Si", 0.0, 0.1667, 0.1114], ["C", 0.1667, 0.6667, 0.1254], ["C", 0.3333, 0.0, 0.1254], ["C", 0.1667, 0.1667, 0.1254], ["C", 0.3333, 0.5, 0.1254], ["C", 0.5, 0.8333, 0.1254], ["C", 0.5, 0.3333, 0.1254], ["C", 0.6667, 0.6667, 0.1254], ["C", 0.8333, 0.0, 0.1254], ["C", 0.6667, 0.1667, 0.1254], ["C", 0.8333, 0.5, 0.1254], ["C", 0.0, 0.8333, 0.1254], ["C", 0.0, 0.3333, 0.1254], ["Si", 0.1667, 0.6667, 0.1672], ["Si", 0.3333, 0.0, 0.1672], ["Si", 0.1667, 0.1667, 0.1672], ["Si", 0.3333, 0.5, 0.1672], ["Si", 0.5, 0.8333, 0.1672], ["Si", 0.5, 0.3333, 0.1672], ["Si", 0.6667, 0.6667, 0.1672], ["Si", 0.8333, 0.0, 0.1672], ["Si", 0.6667, 0.1667, 0.1672], ["Si", 0.8333, 0.5, 0.1672], ["Si", 0.0, 0.8333, 0.1672], ["Si", 0.0, 0.3333, 0.1672], ["C", 1.0, 0.5, 0.181], ["C", 0.1667, 0.8333, 0.181], ["C", 0.0, 0.0, 0.181], ["C", 0.1667, 0.3333, 0.181], ["C", 0.3333, 0.6667, 0.181], ["C", 0.3333, 0.1667, 0.181], ["C", 0.5, 0.5, 0.181], ["C", 0.6667, 0.8333, 0.181], ["C", 0.5, 1.0, 0.181], ["C", 0.6667, 0.3333, 0.181], ["C", 0.8333, 0.6667, 0.181], ["C", 0.8333, 0.1667, 0.181], ["Si", 1.0, 0.5, 0.2229], ["Si", 0.1667, 0.8333, 0.2229], ["Si", 0.0, 0.0, 0.2229], ["Si", 0.1667, 0.3333, 0.2229], ["Si", 0.3333, 0.6667, 0.2229], ["Si", 0.3333, 0.1667, 0.2229], ["Si", 0.5, 0.5, 0.2229], ["Si", 0.6667, 0.8333, 0.2229], ["Si", 0.5, 1.0, 0.2229], ["Si", 0.6667, 0.3333, 0.2229], ["Si", 0.8333, 0.6667, 0.2229], ["Si", 0.8333, 0.1667, 0.2229], ["C", 0.1667, 0.6667, 0.2368], ["C", 0.3333, 0.0, 0.2368], ["C", 0.1667, 0.1667, 0.2368], ["C", 0.3333, 0.5, 0.2368], ["C", 0.5, 0.8333, 0.2368], ["C", 0.5, 0.3333, 0.2368], ["C", 0.6667, 0.6667, 0.2368], ["C", 0.8333, 0.0, 0.2368], ["C", 0.6667, 0.1667, 0.2368], ["C", 0.8333, 0.5, 0.2368], ["C", 0.0, 0.8333, 0.2368], ["C", 0.0, 0.3333, 0.2368], ["H", 0.1667, 0.6667, 0.2605], ["H", 0.3333, 0.0, 0.2605], ["H", 0.1667, 0.1667, 0.2605], ["H", 0.3333, 0.5, 0.2605], ["H", 0.5, 0.8333, 0.2605], ["H", 0.5, 0.3333, 0.2605], ["H", 0.6667, 0.6667, 0.2605], ["H", 0.8333, 0.0, 0.2605], ["H", 0.6667, 0.1667, 0.2605], ["H", 0.8333, 0.5, 0.2605], ["H", 0.0, 0.8333, 0.2605], ["H", 0.0, 0.3333, 0.2605], ["O", 0.1665, 0.8184, 0.6387], ["Y", 0.2935, 0.9039, 0.6802], ["O", 0.9696, 0.1296, 0.9092], ["O", 0.6924, 0.4825, 0.6947], ["O", 0.834, 0.1597, 0.9618], ["O", 0.1038, 0.4274, 0.7396], ["Be", 0.6891, 0.4685, 0.7798], ["O", 0.7795, 0.613, 0.761], ["O", 0.7885, 0.7851, 0.8226], ["O", 0.996, 0.0026, 0.9621], ["Be", 0.9945, 0.3575, 0.8351], ["O", 0.6834, 0.3515, 0.9624], ["Be", 0.9497, 0.8452, 0.833], ["O", 0.9606, 0.3318, 0.8005], ["O", 0.976, 0.5877, 0.7929], ["Be", 0.4854, 0.8977, 0.7278], ["Be", 0.0246, 0.6939, 0.6547], ["O", 0.6792, 0.8432, 0.645], ["Be", 0.5076, 0.7819, 0.9501], ["Y", 0.3398, 0.3018, 0.7762], ["Y", 0.2675, 0.3985, 0.8595], ["O", 0.0207, 0.0019, 0.6459], ["O", 0.6554, 0.4148, 0.8666], ["O", 0.3143, 0.6364, 0.6438], ["O", 0.6157, 0.1164, 0.8267], ["O", 0.8614, 0.6923, 0.6433], ["O", 0.1771, 0.3429, 0.6416], ["O", 0.8578, 0.8612, 0.6913], ["O", 0.2502, 0.0638, 0.7069], ["Be", 0.5776, 0.4478, 0.7185], ["Y", 0.0713, 0.6087, 0.868], ["O", 0.0021, 0.5153, 0.9612], ["O", 0.3512, 0.1601, 0.6426], ["O", 0.748, 0.9817, 0.8719], ["Y", 0.3625, 0.6046, 0.7291], ["Y", 0.8605, 0.2792, 0.7566], ["Y", 0.181, 0.1273, 0.9288], ["Be", 0.9896, 0.7975, 0.8936], ["Be", 0.7262, 0.6949, 0.7401], ["O", 0.0464, 0.78, 0.6846], ["O", 0.4827, 0.6077, 0.8627], ["O", 0.292, 0.8239, 0.8792], ["Be", 0.6905, 0.93, 0.7475], ["O", 0.1872, 0.851, 0.9642], ["Y", 0.7871, 0.0579, 0.8228], ["O", 0.3534, 0.6892, 0.9643], ["O", 0.0344, 0.1741, 0.704], ["O", 0.5638, 0.456, 0.7988], ["Be", 0.7836, 0.3863, 0.8709], ["Be", 0.5056, 0.1633, 0.6545], ["O", 0.4623, 0.3086, 0.7335], ["Be", 0.9025, 0.1153, 0.8785], ["Y", 0.1695, 0.5574, 0.7894], ["Y", 0.5238, 0.2564, 0.8327], ["O", 0.3284, 0.0748, 0.8541], ["O", 0.3519, 0.7834, 0.7096], ["Be", 0.9377, 0.6868, 0.7757], ["Be", 0.2649, 0.4907, 0.659], ["O", 0.2732, 0.7908, 0.7842], ["O", 0.3349, 0.1685, 0.9628], ["Be", 0.2253, 0.101, 0.8347], ["Y", 0.2182, 0.7403, 0.9291], ["O", 0.7865, 0.2447, 0.7103], ["Be", 0.619, 0.1161, 0.7119], ["Y", 0.495, 0.9795, 0.7871], ["Y", 0.979, 0.3313, 0.9304], ["Y", 0.5919, 0.6961, 0.7923], ["Be", 0.1145, 0.34, 0.7135], ["O", 0.5564, 0.8435, 0.8187], ["O", 0.9808, 0.2243, 0.8529], ["O", 0.5197, 0.8147, 0.7554], ["Y", 0.8075, 0.5333, 0.9335], ["O", 0.1153, 0.1287, 0.7667], ["O", 0.8324, 0.6926, 0.9646], ["O", 0.5774, 0.6018, 0.7223], ["O", 0.6395, 0.3084, 0.6403], ["Y", 0.2237, 0.2115, 0.6744], ["O", 0.6501, 0.8455, 0.9663], ["Be", 0.9627, 0.8519, 0.6681], ["O", 0.069, 0.9962, 0.8228], ["O", 0.9904, 0.5301, 0.6444], ["Y", 0.6638, 0.6529, 0.6729], ["O", 0.1734, 0.3457, 0.9603], ["O", 0.013, 0.6749, 0.9091], ["O", 0.0559, 0.8536, 0.7712], ["O", 0.4921, 0.5002, 0.6433], ["O", 0.8323, 0.1911, 0.6441], ["O", 0.9665, 0.7492, 0.8571], ["O", 0.7405, 0.0585, 0.7722], ["O", 0.3074, 0.0573, 0.7895], ["Y", 0.8136, 0.0375, 0.6784], ["Y", 0.3593, 0.5069, 0.9293], ["Be", 0.8714, 0.4303, 0.8065], ["Y", 0.024, 0.9718, 0.7308], ["O", 0.1614, 0.5074, 0.837], ["O", 0.4848, 0.0099, 0.6424], ["O", 0.7813, 0.85, 0.7501], ["O", 0.2988, 0.3245, 0.9015], ["O", 0.8185, 0.7513, 0.9034], ["Be", 0.2132, 0.8909, 0.7813], ["Be", 0.1126, 0.0162, 0.7892], ["Be", 0.4258, 0.1517, 0.7199], ["O", 0.8808, 0.4193, 0.8427], ["O", 0.8527, 0.3862, 0.9], ["O", 0.3028, 0.2684, 0.8265], ["O", 0.7325, 0.3531, 0.7845], ["O", 0.4919, 0.0534, 0.7382], ["O", 0.5179, 0.1507, 0.6891], ["Be", 0.2564, 0.9526, 0.8766], ["O", 0.3569, 0.5243, 0.7757], ["O", 0.6465, 0.9719, 0.7123], ["Y", 0.5054, 0.8265, 0.8684], ["O", 0.1405, 0.9492, 0.8987], ["Y", 0.7995, 0.3808, 0.6745], ["Y", 0.8107, 0.919, 0.9302], ["Y", 0.7075, 0.6418, 0.8625], ["O", 0.5077, 0.5201, 0.9627], ["O", 0.1792, 0.526, 0.9052], ["O", 0.5021, 0.7732, 0.9172], ["O", 0.2592, 0.436, 0.6926]]}, "structure_after_r2scan": {"lattice_angstrom": [[9.228, 5.328, 0.0], [-9.228, 5.328, 0.0], [0.0, 0.0, 45.186]], "sites_fractional": [["Si", 0.9996, 0.5022, 0.6076], ["Si", 0.169, 0.8298, 0.6033], ["Si", 0.004, 0.9977, 0.6082], ["Si", 0.1678, 0.3319, 0.6058], ["Si", 0.3286, 0.657, 0.6083], ["Si", 0.3373, 0.1625, 0.6059], ["Si", 0.4974, 0.4958, 0.6074], ["Si", 0.6673, 0.8318, 0.6089], ["Si", 0.4973, 0.9949, 0.6059], ["Si", 0.6617, 0.327, 0.6048], ["Si", 0.8366, 0.6685, 0.6062], ["Si", 0.8326, 0.1687, 0.608], ["C", 0.1664, 0.6616, 0.5919], ["C", 0.3337, 0.9974, 0.5911], ["C", 0.1681, 0.1638, 0.5937], ["C", 0.3335, 0.4969, 0.5922], ["C", 0.4981, 0.8273, 0.5945], ["C", 0.4986, 0.3315, 0.592], ["C", 0.6671, 0.6653, 0.594], ["C", 0.8357, 0.0004, 0.5949], ["C", 0.6658, 0.1623, 0.592], ["C", 0.8313, 0.498, 0.5933], ["C", 0.0012, 0.8332, 0.592], ["C", 0.0001, 0.3344, 0.5939], ["Si", 0.1667, 0.6648, 0.5506], ["Si", 0.3336, 0.9999, 0.5501], ["Si", 0.1669, 0.1658, 0.5511], ["Si", 0.3336, 0.4999, 0.5509], ["Si", 0.4994, 0.8317, 0.5517], ["Si", 0.4993, 0.3332, 0.5506], ["Si", 0.6666, 0.6664, 0.5515], ["Si", 0.8337, 0.0001, 0.5519], ["Si", 0.6666, 0.1654, 0.5507], ["Si", 0.833, 0.4997, 0.551], ["Si", 0.9997, 0.8337, 0.5505], ["Si", 0.9999, 0.3341, 0.5513], ["C", 0.1667, 0.5, 0.5369], ["C", 0.3333, 0.8333, 0.5369], ["C", 0.1667, 1.0, 0.5369], ["C", 0.3333, 0.3333, 0.5369], ["C", 0.5, 0.6667, 0.5369], ["C", 0.5, 0.1667, 0.5369], ["C", 0.6667, 0.5, 0.5369], ["C", 0.8333, 0.8333, 0.5369], ["C", 0.6667, 1.0, 0.5369], ["C", 0.8333, 0.3333, 0.5369], ["C", 0.0, 0.6667, 0.5369], ["C", 0.0, 0.1667, 0.5369], ["Si", 0.1667, 0.5, 0.495], ["Si", 0.3333, 0.8333, 0.495], ["Si", 0.1667, 1.0, 0.495], ["Si", 0.3333, 0.3333, 0.495], ["Si", 0.5, 0.6667, 0.495], ["Si", 0.5, 0.1667, 0.495], ["Si", 0.6667, 0.5, 0.495], ["Si", 0.8333, 0.8333, 0.495], ["Si", 0.6667, 1.0, 0.495], ["Si", 0.8333, 0.3333, 0.495], ["Si", 0.0, 0.6667, 0.495], ["Si", 0.0, 0.1667, 0.495], ["C", 0.1667, 0.6667, 0.4811], ["C", 0.3333, 0.0, 0.4811], ["C", 0.1667, 0.1667, 0.4811], ["C", 0.3333, 0.5, 0.4811], ["C", 0.5, 0.8333, 0.4811], ["C", 0.5, 0.3333, 0.4811], ["C", 0.6667, 0.6667, 0.4811], ["C", 0.8333, 0.0, 0.4811], ["C", 0.6667, 0.1667, 0.4811], ["C", 0.8333, 0.5, 0.4811], ["C", 0.0, 0.8333, 0.4811], ["C", 0.0, 0.3333, 0.4811], ["Si", 0.1667, 0.6667, 0.4393], ["Si", 0.3333, 0.0, 0.4393], ["Si", 0.1667, 0.1667, 0.4393], ["Si", 0.3333, 0.5, 0.4393], ["Si", 0.5, 0.8333, 0.4393], ["Si", 0.5, 0.3333, 0.4393], ["Si", 0.6667, 0.6667, 0.4393], ["Si", 0.8333, 0.0, 0.4393], ["Si", 0.6667, 0.1667, 0.4393], ["Si", 0.8333, 0.5, 0.4393], ["Si", 0.0, 0.8333, 0.4393], ["Si", 0.0, 0.3333, 0.4393], ["C", 1.0, 0.5, 0.4255], ["C", 0.1667, 0.8333, 0.4255], ["C", 0.0, 0.0, 0.4255], ["C", 0.1667, 0.3333, 0.4255], ["C", 0.3333, 0.6667, 0.4255], ["C", 0.3333, 0.1667, 0.4255], ["C", 0.5, 0.5, 0.4255], ["C", 0.6667, 0.8333, 0.4255], ["C", 0.5, 1.0, 0.4255], ["C", 0.6667, 0.3333, 0.4255], ["C", 0.8333, 0.6667, 0.4255], ["C", 0.8333, 0.1667, 0.4255], ["Si", 1.0, 0.5, 0.3836], ["Si", 0.1667, 0.8333, 0.3836], ["Si", 0.0, 0.0, 0.3836], ["Si", 0.1667, 0.3333, 0.3836], ["Si", 0.3333, 0.6667, 0.3836], ["Si", 0.3333, 0.1667, 0.3836], ["Si", 0.5, 0.5, 0.3836], ["Si", 0.6667, 0.8333, 0.3836], ["Si", 0.5, 1.0, 0.3836], ["Si", 0.6667, 0.3333, 0.3836], ["Si", 0.8333, 0.6667, 0.3836], ["Si", 0.8333, 0.1667, 0.3836], ["C", 0.1667, 0.6667, 0.3696], ["C", 0.3333, 0.0, 0.3696], ["C", 0.1667, 0.1667, 0.3696], ["C", 0.3333, 0.5, 0.3696], ["C", 0.5, 0.8333, 0.3696], ["C", 0.5, 0.3333, 0.3696], ["C", 0.6667, 0.6667, 0.3696], ["C", 0.8333, 0.0, 0.3696], ["C", 0.6667, 0.1667, 0.3696], ["C", 0.8333, 0.5, 0.3696], ["C", 0.0, 0.8333, 0.3696], ["C", 0.0, 0.3333, 0.3696], ["H", 0.1667, 0.6667, 0.3459], ["H", 0.3333, 0.0, 0.3459], ["H", 0.1667, 0.1667, 0.3459], ["H", 0.3333, 0.5, 0.3459], ["H", 0.5, 0.8333, 0.3459], ["H", 0.5, 0.3333, 0.3459], ["H", 0.6667, 0.6667, 0.3459], ["H", 0.8333, 0.0, 0.3459], ["H", 0.6667, 0.1667, 0.3459], ["H", 0.8333, 0.5, 0.3459], ["H", 0.0, 0.8333, 0.3459], ["H", 0.0, 0.3333, 0.3459], ["Si", 0.9987, 0.5006, 0.9981], ["Si", 0.1674, 0.8366, 0.9982], ["Si", 0.9982, 0.9987, 0.999], ["Si", 0.1657, 0.3336, 0.9985], ["Si", 0.3321, 0.6664, 0.0009], ["Si", 0.3341, 0.1733, 0.9979], ["Si", 0.5014, 0.5076, 0.9997], ["Si", 0.6681, 0.8373, 0.0021], ["Si", 0.5, 0.0032, 0.0078], ["Si", 0.665, 0.3371, 0.9983], ["Si", 0.8327, 0.6713, 0.9991], ["Si", 0.8329, 0.1665, 0.9992], ["C", 0.166, 0.6685, 0.0126], ["C", 0.3328, 0.0041, 0.0132], ["C", 0.1653, 0.1673, 0.0129], ["C", 0.3316, 0.5002, 0.0139], ["C", 0.4986, 0.8347, 0.0149], ["C", 0.4998, 0.3381, 0.0127], ["C", 0.6675, 0.6703, 0.0147], ["C", 0.8342, 0.0022, 0.0141], ["C", 0.6673, 0.1701, 0.0136], ["C", 0.8335, 0.5027, 0.0128], ["C", 0.0016, 0.8349, 0.0133], ["C", 0.9996, 0.3349, 0.0129], ["Si", 0.1655, 0.6662, 0.055], ["Si", 0.3324, 0.0007, 0.056], ["Si", 0.1663, 0.167, 0.0549], ["Si", 0.3322, 0.499, 0.0555], ["Si", 0.4996, 0.8329, 0.0569], ["Si", 0.4998, 0.3347, 0.0549], ["Si", 0.6673, 0.6668, 0.0558], ["Si", 0.8345, 0.0005, 0.0556], ["Si", 0.6674, 0.168, 0.0562], ["Si", 0.8335, 0.5008, 0.0548], ["Si", 0.0001, 0.8331, 0.0551], ["Si", 0.0003, 0.3336, 0.0549], ["C", 0.1667, 0.5, 0.0695], ["C", 0.3333, 0.8333, 0.0695], ["C", 0.1667, 1.0, 0.0695], ["C", 0.3333, 0.3333, 0.0695], ["C", 0.5, 0.6667, 0.0695], ["C", 0.5, 0.1667, 0.0695], ["C", 0.6667, 0.5, 0.0695], ["C", 0.8333, 0.8333, 0.0695], ["C", 0.6667, 1.0, 0.0695], ["C", 0.8333, 0.3333, 0.0695], ["C", 0.0, 0.6667, 0.0695], ["C", 0.0, 0.1667, 0.0695], ["Si", 0.1667, 0.5, 0.1114], ["Si", 0.3333, 0.8333, 0.1114], ["Si", 0.1667, 1.0, 0.1114], ["Si", 0.3333, 0.3333, 0.1114], ["Si", 0.5, 0.6667, 0.1114], ["Si", 0.5, 0.1667, 0.1114], ["Si", 0.6667, 0.5, 0.1114], ["Si", 0.8333, 0.8333, 0.1114], ["Si", 0.6667, 1.0, 0.1114], ["Si", 0.8333, 0.3333, 0.1114], ["Si", 0.0, 0.6667, 0.1114], ["Si", 0.0, 0.1667, 0.1114], ["C", 0.1667, 0.6667, 0.1254], ["C", 0.3333, 0.0, 0.1254], ["C", 0.1667, 0.1667, 0.1254], ["C", 0.3333, 0.5, 0.1254], ["C", 0.5, 0.8333, 0.1254], ["C", 0.5, 0.3333, 0.1254], ["C", 0.6667, 0.6667, 0.1254], ["C", 0.8333, 0.0, 0.1254], ["C", 0.6667, 0.1667, 0.1254], ["C", 0.8333, 0.5, 0.1254], ["C", 0.0, 0.8333, 0.1254], ["C", 0.0, 0.3333, 0.1254], ["Si", 0.1667, 0.6667, 0.1672], ["Si", 0.3333, 0.0, 0.1672], ["Si", 0.1667, 0.1667, 0.1672], ["Si", 0.3333, 0.5, 0.1672], ["Si", 0.5, 0.8333, 0.1672], ["Si", 0.5, 0.3333, 0.1672], ["Si", 0.6667, 0.6667, 0.1672], ["Si", 0.8333, 0.0, 0.1672], ["Si", 0.6667, 0.1667, 0.1672], ["Si", 0.8333, 0.5, 0.1672], ["Si", 0.0, 0.8333, 0.1672], ["Si", 0.0, 0.3333, 0.1672], ["C", 1.0, 0.5, 0.181], ["C", 0.1667, 0.8333, 0.181], ["C", 0.0, 0.0, 0.181], ["C", 0.1667, 0.3333, 0.181], ["C", 0.3333, 0.6667, 0.181], ["C", 0.3333, 0.1667, 0.181], ["C", 0.5, 0.5, 0.181], ["C", 0.6667, 0.8333, 0.181], ["C", 0.5, 1.0, 0.181], ["C", 0.6667, 0.3333, 0.181], ["C", 0.8333, 0.6667, 0.181], ["C", 0.8333, 0.1667, 0.181], ["Si", 1.0, 0.5, 0.2229], ["Si", 0.1667, 0.8333, 0.2229], ["Si", 0.0, 0.0, 0.2229], ["Si", 0.1667, 0.3333, 0.2229], ["Si", 0.3333, 0.6667, 0.2229], ["Si", 0.3333, 0.1667, 0.2229], ["Si", 0.5, 0.5, 0.2229], ["Si", 0.6667, 0.8333, 0.2229], ["Si", 0.5, 1.0, 0.2229], ["Si", 0.6667, 0.3333, 0.2229], ["Si", 0.8333, 0.6667, 0.2229], ["Si", 0.8333, 0.1667, 0.2229], ["C", 0.1667, 0.6667, 0.2368], ["C", 0.3333, 0.0, 0.2368], ["C", 0.1667, 0.1667, 0.2368], ["C", 0.3333, 0.5, 0.2368], ["C", 0.5, 0.8333, 0.2368], ["C", 0.5, 0.3333, 0.2368], ["C", 0.6667, 0.6667, 0.2368], ["C", 0.8333, 0.0, 0.2368], ["C", 0.6667, 0.1667, 0.2368], ["C", 0.8333, 0.5, 0.2368], ["C", 0.0, 0.8333, 0.2368], ["C", 0.0, 0.3333, 0.2368], ["H", 0.1667, 0.6667, 0.2605], ["H", 0.3333, 0.0, 0.2605], ["H", 0.1667, 0.1667, 0.2605], ["H", 0.3333, 0.5, 0.2605], ["H", 0.5, 0.8333, 0.2605], ["H", 0.5, 0.3333, 0.2605], ["H", 0.6667, 0.6667, 0.2605], ["H", 0.8333, 0.0, 0.2605], ["H", 0.6667, 0.1667, 0.2605], ["H", 0.8333, 0.5, 0.2605], ["H", 0.0, 0.8333, 0.2605], ["H", 0.0, 0.3333, 0.2605], ["O", 0.163, 0.8129, 0.6388], ["Y", 0.3036, 0.888, 0.6784], ["O", 0.9443, 0.0673, 0.9105], ["O", 0.6964, 0.4684, 0.6949], ["O", 0.827, 0.1622, 0.9639], ["O", 0.0889, 0.3805, 0.7426], ["Be", 0.6777, 0.4178, 0.7805], ["O", 0.7671, 0.5576, 0.7607], ["O", 0.7827, 0.7382, 0.822], ["O", 0.9869, 0.9859, 0.9629], ["Be", 0.9799, 0.2928, 0.8361], ["O", 0.6679, 0.3383, 0.963], ["Be", 0.9449, 0.7854, 0.8309], ["O", 0.9448, 0.2725, 0.8013], ["O", 0.9647, 0.5299, 0.7929], ["Be", 0.5013, 0.8749, 0.7254], ["Be", 0.0247, 0.6842, 0.655], ["O", 0.6779, 0.8319, 0.6451], ["Be", 0.509, 0.6998, 0.9528], ["Y", 0.3355, 0.2608, 0.7744], ["Y", 0.261, 0.3255, 0.857], ["O", 0.018, 0.9949, 0.6457], ["O", 0.6445, 0.3543, 0.8661], ["O", 0.3081, 0.6277, 0.6443], ["O", 0.6073, 0.0522, 0.825], ["O", 0.8625, 0.6867, 0.6434], ["O", 0.1763, 0.3336, 0.6421], ["O", 0.8555, 0.8416, 0.6901], ["O", 0.2628, 0.0465, 0.7054], ["Be", 0.5784, 0.4227, 0.7188], ["Y", 0.0647, 0.5455, 0.8706], ["O", 0.0022, 0.5033, 0.9613], ["O", 0.3549, 0.1552, 0.6426], ["O", 0.7315, 0.9132, 0.8719], ["Y", 0.3432, 0.5837, 0.7317], ["Y", 0.8396, 0.2239, 0.7576], ["Y", 0.1644, 0.062, 0.9295], ["Be", 0.9822, 0.7437, 0.8904], ["Be", 0.7231, 0.6495, 0.7398], ["O", 0.0485, 0.7713, 0.6853], ["O", 0.4673, 0.5345, 0.8641], ["O", 0.2898, 0.7714, 0.8816], ["Be", 0.6978, 0.8877, 0.7465], ["O", 0.1829, 0.8476, 0.9622], ["Y", 0.7736, 0.9884, 0.8228], ["O", 0.3533, 0.6749, 0.9645], ["O", 0.0371, 0.1469, 0.7045], ["O", 0.5588, 0.414, 0.8003], ["Be", 0.7765, 0.335, 0.8716], ["Be", 0.5087, 0.1554, 0.6542], ["O", 0.4727, 0.28, 0.7344], ["Be", 0.8835, 0.0488, 0.8791], ["Y", 0.1515, 0.4856, 0.7901], ["Y", 0.5276, 0.2006, 0.8307], ["O", 0.3299, 0.0149, 0.8526], ["O", 0.3665, 0.767, 0.7069], ["Be", 0.9286, 0.625, 0.7731], ["Be", 0.2584, 0.4803, 0.6598], ["O", 0.2641, 0.7048, 0.7719], ["O", 0.3297, 0.1734, 0.9623], ["Be", 0.2256, 0.0315, 0.8317], ["Y", 0.2088, 0.7026, 0.9317], ["O", 0.7926, 0.2255, 0.7102], ["Be", 0.6274, 0.0952, 0.7109], ["Y", 0.4827, 0.9143, 0.7861], ["Y", 0.9759, 0.2826, 0.9304], ["Y", 0.5866, 0.6431, 0.7902], ["Be", 0.1063, 0.3099, 0.7143], ["O", 0.5359, 0.774, 0.8186], ["O", 0.9623, 0.1553, 0.853], ["O", 0.5271, 0.7788, 0.7529], ["Y", 0.8145, 0.5052, 0.9339], ["O", 0.1297, 0.0679, 0.7651], ["O", 0.8254, 0.678, 0.9631], ["O", 0.5683, 0.5676, 0.7241], ["O", 0.6408, 0.303, 0.6407], ["Y", 0.2219, 0.1961, 0.6739], ["O", 0.649, 0.8321, 0.9662], ["Be", 0.9572, 0.8358, 0.6659], ["O", 0.0722, 0.9266, 0.8194], ["O", 0.9897, 0.5223, 0.6446], ["Y", 0.6579, 0.6381, 0.674], ["O", 0.1675, 0.3353, 0.9619], ["O", 0.0135, 0.6351, 0.9086], ["O", 0.0501, 0.7834, 0.7648], ["O", 0.4916, 0.4931, 0.6435], ["O", 0.8315, 0.183, 0.6443], ["O", 0.9564, 0.6875, 0.8556], ["O", 0.739, 0.0049, 0.773], ["O", 0.2936, 0.9601, 0.7873], ["Y", 0.8229, 0.0231, 0.6768], ["Y", 0.3453, 0.4513, 0.9273], ["Be", 0.8609, 0.3742, 0.8078], ["Y", 0.0281, 0.9226, 0.7271], ["O", 0.1496, 0.4372, 0.8387], ["O", 0.4846, 0.002, 0.6418], ["O", 0.7873, 0.806, 0.7489], ["O", 0.2642, 0.2582, 0.9012], ["O", 0.807, 0.6855, 0.9016], ["Be", 0.2021, 0.8052, 0.7731], ["Be", 0.1264, 0.9476, 0.7859], ["Be", 0.4336, 0.1286, 0.7188], ["O", 0.8725, 0.3613, 0.8437], ["O", 0.8553, 0.3516, 0.9005], ["O", 0.3012, 0.1997, 0.8232], ["O", 0.7149, 0.2988, 0.7878], ["O", 0.5056, 0.0276, 0.7374], ["O", 0.5294, 0.1357, 0.6887], ["Be", 0.253, 0.8975, 0.8758], ["O", 0.35, 0.4754, 0.776], ["O", 0.6623, 0.9507, 0.712], ["Y", 0.4936, 0.756, 0.8703], ["O", 0.1308, 0.8995, 0.8956], ["Y", 0.8011, 0.3625, 0.6745], ["Y", 0.7925, 0.845, 0.9305], ["Y", 0.6975, 0.5813, 0.8602], ["O", 0.503, 0.5393, 0.9639], ["O", 0.1746, 0.4864, 0.9076], ["O", 0.5159, 0.7009, 0.918], ["O", 0.2465, 0.4193, 0.6937]]}, "definitions": "The barrier for holes is the channel's valence edge less the insulator's, and that for electrons is the insulator's conduction edge less the channel's. By our own rule, the glass's valence edge passes over one filled level for every 20 anions, which in oxides usually puts it 0.2 to 0.7 eV under the highest, and with nitrogen can put it further. Its conduction edge passes over up to as many empty levels that are spread over fewer than ten atoms.", "run_times": ["r²SCAN and HSE06 on the channel's crystal (8 atoms): 8 s on 16 vCPUs (Intel Xeon).", "melt, quench and vibrations of the glass with PET-MAD, 6 runs (117 atoms): 1,626 to 2,444 s each on 4 vCPUs (AMD EPYC).", "r²SCAN relaxation of the glass in the DFT code, 6 runs (117 atoms): 111 to 686 s each on 16 vCPUs (AMD EPYC, Intel Xeon).", "levels of the glass in the DFT code, once with HSE06 and twice with dielectric-dependent PBE0, 6 runs (117 atoms): 167 to 436 s each on 16 vCPUs (AMD EPYC, Intel Xeon).", "melt and quench of the insulator on the channel with PET-MAD, 10 runs (288 atoms): 815 to 1,579 s each on 16 vCPUs (AMD EPYC, Intel Xeon).", "r²SCAN relaxation of the stack in the DFT code, 10 runs (384 atoms): 154 to 683 s each on 16 vCPUs (AMD EPYC, Intel Xeon)."]}